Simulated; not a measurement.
{"formula": "Rb2TlVSe4", "space_group": "I-42m", "property": "relaxed structure and formation energy", "method": {"name": "r²SCAN+rVV10", "program": "our DFT code"}, "notes": ["A learned potential took the relaxation's first steps, and DFT finished it. No distortion of lower symmetry was looked for, except any that an order of spins or orbitals brings, so the crystal may be unstable against one.", "The values with spin–orbit coupling rest on a further run, with no atom moved. All the others leave it out. In our tests on six compounds, our DFT code and VASP differed by 0.01 eV per atom on average in the coupling's effect on the formation energy.", "The hull is built from a list of measured and predicted phases of these elements, in the same method. Most of those were relaxed by a learned potential and then loosely by DFT, which in a few left the potential's cell as it was.", "In our tests the cohesive energies of 22 transition metals missed by 0.4 eV per atom on average, and a compound carries its elements' errors in proportion.", "Without spin–orbit coupling, which lowers free atoms of Tl, Pb, Bi and Po, the cohesive energy is too high.", "The formation energy is relative to bcc Rb, hcp Tl, bcc V and trigonal Se.", "Our list of phases has no other structure of this formula, so none was compared.", "The gap in r²SCAN+rVV10 is typically 20 to 30% too narrow, by our tests."], "structure": {"cell": {"a": 8.121, "c": 7.676}, "sites": [["Rb", "4c", 0, 0.5, 0], ["Tl", "2a", 0, 0, 0], ["V", "2b", 0, 0, 0.5], ["Se", "8i", 0.1582, 0.1582, 0.3187]], "relaxed_in": "r²SCAN+rVV10", "before_relaxation": {"source": "a calculated one from the Open Quantum Materials Database", "space_group": "I-42m", "cell": {"a": 8.3, "c": 7.795}, "sites": [["Rb", "4c", 0, 0.5, 0], ["Tl", "2a", 0, 0, 0], ["V", "2b", 0, 0, 0.5], ["Se", "8i", 0.1561, 0.1561, 0.321]]}}, "values": {"formation_energy_eV_per_atom": -1.034, "energy_above_hull_meV_per_atom": 26, "cohesive_energy_eV_per_atom": 3.5, "band_gap_eV": 1.57, "gap_is_direct": false, "least_direct_gap_eV": 1.63, "density_g_per_cm3": 4.87, "volume_Å3_per_atom": 31.64, "magnetic_order": "none", "formation_energy_with_spin_orbit_eV_per_atom": -1.02, "band_gap_with_spin_orbit_eV": 1.55, "least_direct_gap_with_spin_orbit_eV": 1.58, "dimensions_of_bonding": 3, "is_polar": false, "nearest_neighbours_Å": {"V–Se": 2.29, "Tl–Se": 3.05, "Rb–Se": 3.36}, "neighbours": {"Rb": "8 Se (4 at 3.36 and 4 at 3.92 Å) and 2 Rb at 3.84 Å", "Tl": "4 Se at 3.05 Å [TlSe₄, with angles of 73 and 130°]", "V": "4 Se at 2.29 Å [VSe₄ tetrahedron, angles 105 to 112°]", "Se": "1 V at 2.29 Å, 1 Tl at 3.05 Å and 4 Rb (2 at 3.36 and 2 at 3.92 Å)"}, "shortest_distances_of_other_pairs_Å": {"Tl–V": 3.84}, "lowest_mixture_of_other_formulas": [{"formula": "Rb3VSe4", "space_group": "Pnma", "share_of_atoms": 0.667, "formation_energy_eV_per_atom": -1.274, "structure_is_from": "Alexandria"}, {"formula": "Tl3VSe4", "space_group": "I-43m", "share_of_atoms": 0.333, "formation_energy_eV_per_atom": -0.632, "structure_is_from": "the Materials Project"}], "energy_above_that_mixture_meV_per_atom": 26}, "notes_on_the_results": {"notes": ["Through its 4 Se, Tl shares edges with 2 V. Through its 4 Se, V shares edges with 2 Tl. That count leaves out Rb.", "No moments survive from a start with parallel spins.", "The band gap is indirect, from the zone-boundary point k = (0.5, 0, 0.5) to the zone-boundary point k = (1, 0, 0). The least direct gap lies at the zone-boundary point k = (1, 0, 0). Here k is in the reciprocal axes of the conventional cell."], "on_the_method": {"known_error": "On compounds with a large volume per atom in our tests, it missed measured formation enthalpies by 0.06 eV per atom and volumes by 1.7% on average. Its competing phases and elements may have used any of our builds. Put on one zero, their energies agreed within 0.13 meV per atom in nine of ten, but about one magnetic run in fifty ended in another state."}}, "run_times": {"relaxation_and_ground_state": ["The learned potential PET-OMat, first guess at the structure, which DFT may not use (8 atoms): 7 s on 4 vCPUs (AMD EPYC).", "Our DFT code, r²SCAN+rVV10 single point, 3 runs (8 atoms): from 10 s (3×3×3 k-mesh) to 30 s (32 k-points, spin-polarised) on 4 vCPUs (Intel Xeon), summing to 69 s.", "Our DFT code, r²SCAN+rVV10 relaxation (8 atoms, 32 k-points, 6 steps): 38 s on 4 vCPUs (Intel Xeon).", "Our DFT code, r²SCAN+rVV10 single point with band energies, 2 runs (8 atoms, 32 k-points): 16 s (bands at 9 k-points) and 30 s (bands at 35 k-points) on 4 vCPUs (Intel Xeon).", "Our DFT code, r²SCAN+rVV10+SOC single point with band energies (8 atoms, 3×3×3 k-mesh, bands at 8 k-points): 11 s on 16 vCPUs (Intel Xeon).", "Together these used 14 vCPU-minutes."]}}